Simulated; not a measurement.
{"formula": "FeTiTe3", "space_group": "P2_1/m", "property": "altermagnetism and spin splitting", "method": {"name": "r²SCAN+rVV10", "program": "dft", "known_error": "Its classing of a given order agreed with a second analysis for all 137 antiferromagnets in our tests, so it is as sure as the calculated order and structure."}, "notes": ["These values belong to the calculated collinear order, which may well not be the real one, and another order would have others.", "In the calculated order, spins are opposed in half of the Fe–Fe pairs at 2.73 Å and in all at 3.84 Å. The real crystal's pattern can be another.", "The values leave out spin–orbit coupling.", "The remaining notes are on the crystal's structure and ground state.", "r²SCAN's large moments can open a gap in a chalcogenide or pnictide of Fe, Co or Ni that is really a metal, as FeSe is, though a real gap may also be over twice as wide.", "r²SCAN+rVV10 can choose the wrong magnetic order, or give one to a crystal that really has none."], "caution": "The crystal's structure or ground state is in some doubt; see the notes after the results.", "values": {"is_altermagnet": false, "largest_spin_moment_within_a_sphere_μB": 3.08}, "structure": {"cell": {"a": 7.353, "b": 3.84, "c": 10.499, "beta": 113.94}, "sites": [["Fe", "2e", 0.0283, 0.25, 0.4177], ["Ti", "2e", 0.9706, 0.25, 0.8405], ["Te", "2e", 0.2238, 0.25, 0.6859], ["Te", "2e", 0.2971, 0.25, 0.3245], ["Te", "2e", 0.7552, 0.25, 0.9997]], "relaxed_in": "r²SCAN+rVV10", "starting_structure": "a calculated one from the Alexandria database"}, "ground_state": {"method": "r²SCAN+rVV10", "program": "dft", "energy_above_hull_meV_per_atom": 31, "magnetic_order": "antiferromagnetic"}, "notes_on_the_results": {"notes": ["It isn't an altermagnet, since a translation takes one spin's atoms to the other's, which makes the two spins' bands the same at every k-point. None of the orders that were searched is one.", "The remaining notes are on the crystal's structure and ground state.", "In its magnetic order, a distortion strains the crystal by up to 2.1% and shifts atoms by up to 0.09 Å, which is averaged out in the structure that is given.", "The ground state's band edges weren't searched for again with spin–orbit coupling, so its gap with that may be too wide."]}}